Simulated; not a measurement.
{"formula": "CuSc5Se8", "space_group": "F-43m", "property": "piezoelectric response", "method": {"name": "r²SCAN, from the Berry phases and stresses of strained cells, the Born charges and the vibrations at Γ, at 0 K", "program": "dft", "known_error": "In our tests of r²SCAN on three crystals like wurtzite, d₃₃ was 2 to 20% from the measured one, and a soft crystal's coefficients, or those whose electrons' and atoms' parts largely cancel, can be much further off."}, "notes": ["The coefficients are the independent ones of one domain, in Voigt's notation, with x along a and y in the plane of a and b. e is for a held strain, and d for a free crystal. Both change sign in the inverted crystal.", "The remaining notes are on the crystal's structure and ground state.", "r²SCAN puts Cu's and Ag's filled d levels too high, so such a compound's gap is typically 0.6 to 1.1 eV too narrow, and can close."], "caution": "Some of these results are doubtful; see the notes after them.", "values": {"largest_longitudinal_e_C_per_m2": 0.04, "largest_longitudinal_d_pC_per_N": 0.7, "largest_shear_d_pC_per_N": 1.1, "size_of_hydrostatic_d_pC_per_N": 0.0, "largest_longitudinal_g_mV_m_per_N": 4.9, "largest_thickness_coupling_k2_percent": 0.0, "largest_shear_thickness_coupling_k2_percent": 0.0, "largest_clamped_film_e31f_C_per_m2": 0.04, "largest_harvesting_figure_GPa": 0.01, "e_C_per_m2": {"e14": 0.03}, "d_pC_per_N": {"d14": 1.1}, "elastic_constants_GPa": {"C11": 87.7, "C12": 56.8, "C44": 28.5}}, "structure": {"cell": {"a": 11.087}, "sites": [["Cu", "4a", 0, 0, 0], ["Sc", "4c", 0.25, 0.25, 0.25], ["Sc", "16e", 0.6307, 0.6307, 0.6307], ["Se", "16e", 0.3832, 0.3832, 0.3832], ["Se", "16e", 0.8719, 0.8719, 0.8719]], "relaxed_in": "r²SCAN", "starting_structure": "a calculated one from the Alexandria database"}, "ground_state": {"method": "r²SCAN", "program": "dft", "energy_above_hull_meV_per_atom": 49, "magnetic_order": "none"}, "notes_on_the_results": {"notes": ["The longitudinal e is largest in size along [111], at +0.04 C/m². Of that, −0.13 comes from the electrons with the atoms held, and +0.17 from the atoms' shifts, to which the vibration at 265 cm⁻¹ (66% Sc and 34% Se, by kinetic energy) gives +0.21.", "A plate's most nearly longitudinal thickness vibration has a coupling k² of under 0.1%, however the plate is cut. A shear thickness vibration's k² is under 0.1% in any cut.", "In a film that its substrate holds in the plane, the transverse coefficient e₃₁,f, which is the charge on its faces for a stretch in the plane, is up to 0.04 C/m² in size, with the film's normal along (x, y, z) = (0.56, 0.56, 0.62). The harvesting figure e₃₁,f²/ε is under 0.1 GPa.", "In size, the largest longitudinal d is 0.7 pC/N, along [111]. The largest voltage coefficient g of a plate with electrodes on its faces, which is d over the free crystal's permittivity, both along its normal, is 4.9 mV m/N, along [111]. The largest shear coefficient of any cut is 1.1 pC/N in size, with the field along [001], and the shear in the plane normal to the field. The crystal isn't polar, so an equal pressure on all sides gives no polarisation.", "No total e here reaches 0.1 C/m², and two programs' values can differ by 0.02 C/m², so e and the figures that follow from it are rough."]}, "run_times": {"this_property": ["r²SCAN DFPT Γ-point phonons, permittivity and Born charges with their ground state (14 atoms, 4×4×4 k-mesh, further k-points of its own for the field's response): 37 s on 16 vCPUs (AMD EPYC).", "r²SCAN single point with Berry-phase polarisation, 3 runs (14 atoms, 5×5×5 k-mesh): 33 to 71 s each on 4 vCPUs (Intel Xeon), summing to 2.7 min.", "Together these used 21 vCPU-minutes."]}}